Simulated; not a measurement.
{"formula": "La2RhS", "space_group": "Cmcm", "property": "orbital make-up of the electronic states", "method": {"name": "r²SCAN+rVV10, with Löwdin's projections of the states", "program": "our DFT code", "known_error": "In our tests on 61 crystals, our DFT code and VASP agreed within 0.05 eV on a centre and 1 point on a share nine times in ten, but another choice of orbitals often changes a share by 10 to 60% of itself, and typically moves a centre by 0.1 eV, or by 0.3 for an early metal's d and 0.7 for a metal's p."}, "notes": ["Our DFT code projects the states on free atoms' orbitals, made orthogonal by Löwdin's method, and our own script averages over energy, so counts and shares are approximate.", "A shell's centre is the mean energy of the middle 80% of its filled states, over all its element's atoms, and its marks are the means around their 10% and 90% points. Its count includes its share of the bonds, so a formally empty shell has one too.", "Energies are from the Fermi level, and states are counted down to −12 eV, or −17 for La 5d and S 3p. A shell may have gaps between its marks, so its centre is a mean and needn't be a level. Weight in a distant band can pull a mark far out, and the centre too.", "Densities of states are of both spins, and are converged to about 5%, except beside narrow peaks and in dips. Those at the Fermi level are averaged over about 0.1 eV, so beside a steep edge they take in its tail.", "The rest of the states lies in shells that aren't named, such as most elements' outer s, or in no orbital, as between the atoms. Most metals' empty p shells aren't projected on, so their neighbours' counts and shares take in part of that weight.", "The d shell of La is wide enough to take in part of the neighbours' states, so its weight in the filled states and at the Fermi level can be too high.", "The f shell of La is empty in the free atom, so its count is mixed in from other states, and its weight in the filled states and at the Fermi level depends much on the projection."], "structure": {"cell": {"a": 4.016, "b": 23.484, "c": 4.184}, "sites": [["La", "4c", 0, 0.0633, 0.25], ["La", "4c", 0, 0.3166, 0.25], ["Rh", "4c", 0, 0.4544, 0.25], ["S", "4c", 0, 0.1895, 0.25]], "relaxed_in": "r²SCAN+rVV10", "starting_structure": "a calculated one from the Alexandria database"}, "values": {"filled_shells": {"La 5d": {"electrons_per_atom": 2.1, "centre_eV": -2.7, "lower_mark_eV": null, "upper_mark_eV": -0.3}, "La 4f": {"electrons_per_atom": 0.2, "centre_eV": -2.15, "lower_mark_eV": -4.5, "upper_mark_eV": -0.3}, "Rh 4d": {"electrons_per_atom": 8.4, "centre_eV": -2.23, "lower_mark_eV": -3.1, "upper_mark_eV": -1.3}, "S 3p": {"electrons_per_atom": 4.5, "centre_eV": -4.54, "lower_mark_eV": -5.3, "upper_mark_eV": -3.7}}, "states_at_the_fermi_level_per_eV_per_atom": 0.59, "mean_states_per_eV_per_atom_in_ranges_from_the_fermi_level": {"−1.5 to 0 eV": 0.58, "−0.3 to 0 eV": 0.51, "0 to 0.3 eV": 0.59, "0 to 1.5 eV": 0.77}, "shares_at_the_fermi_level_percent": {"La 5d": 63, "Rh 4d": 13, "La 4f": 8, "S 3p": 2, "the rest": 13}, "states_at_the_fermi_level_per_eV_per_atom_of_its_element": {"La 5d": 0.75, "La 4f": 0.099, "Rh 4d": 0.3, "S 3p": 0.055}}, "ground_state": {"method": "r²SCAN+rVV10", "program": "our DFT code", "energy_above_hull_meV_per_atom": 64, "magnetic_order": "none"}, "notes_on_the_results": {"notes": ["Part of La 5d lies far down, among the s bands, which pull its lower mark down to −7.0 eV, so that isn't given as a value.", "Within 1.5 eV of the Fermi level the density of states, per eV and atom and averaged over about 0.1 eV, is highest (1.46) at the lower end of that range. Within 1.5 eV of the Fermi level it is lowest (0.36) at −0.35 eV."]}, "run_times": {"this_property": ["Our DFT code, r²SCAN+rVV10 single point with density of states (8 atoms, 9×9×9 k-mesh, 4,624-point k-mesh for the density of states): 49 s on 16 vCPUs (AMD EPYC)."]}}